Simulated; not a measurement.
{"material": "amorphous Ge₁₅P₁₅Se₃₅Te₃₅", "nominal_atomic_percent": {"Ge": 15.0, "P": 15.0, "Se": 35.0, "Te": 35.0}, "how_its_cells_were_made": "A learned potential (a NEP) cooled 6 melts of about 100 atoms (starting temperature 1200 K) at 0.7 K/ps, under 0.3 GPa, and another, PET-MAD, annealed them. VASP, in r²SCAN+rVV10 without spin, then relaxed each glass's atoms and volume at 0 K. The melts were cooled under a load, which was chosen to bring six trial glasses near their measured densities. So fast a quench leaves more disorder than a real glass has, and the composition may really crystallise or unmix.", "cells": 6, "density": {"method": "The volume that VASP's r²SCAN+rVV10 gave after the learned potential's quench.", "known_error": "It was about 4% under the measured density in 32 chalcogenide glasses and films.", "g_per_cm3": 4.59}, "thermal_conductivity": {"method": "Calculated by the harmonic theory of Allen and Feldman, in r²SCAN+rVV10 without spin, by our plane-wave PAW DFT code. That relaxed each cell's atoms again at its volume, to 0.003 eV/Å, and found its force constants by perturbation theory, at 300 eV and Γ. They were interpolated to 4×4×4 wavevectors, with the long-ranged forces of the Born charges. Those forces are left out in cell 6, where the filled and empty levels at that k-point, which may be a defect's, lie within 0.5 eV, and the levels there are smeared by 0.05 eV. A mode's diffusivity sums its couplings to the others by the heat flux, and we gave that sum's delta function a Gaussian's standard deviation of 0.34 to 0.38 meV, which is four spacings of the lower half of the modes. The modes have Bose–Einstein statistics, and the structure is frozen at every temperature. Anharmonicity, the long free paths of sound waves, any electrons' heat and a film's interfaces are left out.", "known_error": "It usually reads low, and it failed its check on changes. For about 35 chalcogenide glasses and films at room temperature, it gave a median of about 0.75 of the measured value, and 0.6 to 1.15 for eight in ten. Most bulk selenides read about 0.7, as did Ge₂Sb₂Te₅, the best-measured film, while one laboratory's films and two Te-rich glasses mostly read high. It followed the changes among bulk Ge–Ga–Se glasses, but among like tellurides it did worse than assuming none. Other temperatures are unchecked, and many such glasses soften or crystallise below 600 K.", "numerical_tests": "In tests on about ten chalcogenide cells, another k-point moved the value at 300 K by up to 4%, and the recommended 500 eV by about 1% at most. Leaving out the Born charges' forces lowered it by 2 to 6%. VASP's force constants, with our own sum, gave 7% more in one cell. Twice the atoms moved GeSe₂'s by −1 ± 3%.", "cautions": ["Some of these results are doubtful; see the notes after them."], "at_300_k_w_per_m_k": 0.123, "its_standard_error_over_the_cells": 0.002, "by_cell_at_300_k_w_per_m_k": {"1": 0.124, "2": 0.122, "3": 0.116, "4": 0.125, "5": 0.124, "6": 0.128}, "thermal_diffusivity_at_300_k_mm2_per_s": 0.1, "by_temperature_w_per_m_k": {"100 K": 0.115, "150 K": 0.12, "200 K": 0.122, "250 K": 0.123, "300 K": 0.123, "400 K": 0.124, "500 K": 0.124, "600 K": 0.124}, "notes_on_the_results": {"cautions": ["In cell 6, some interpolated modes away from Γ are imaginary, and are left out."]}}, "minimum_thermal_conductivity": {"method": "Cahill and Pohl's formula, for comparison, with the speeds of sound from Voigt's averages of VASP's r²SCAN+rVV10 elastic constants. For those a learned potential proposed how the ions follow a strain.", "known_error": "It reads high. For about 35 chalcogenides, the value at 300 K was a median 1.3 times the measured one, and 1.1 to 2.1 for eight in ten. Such cells' Young's moduli average about 14% under the measured ones, so the speeds are probably a little low.", "longitudinal_and_transverse_speeds_km_per_s": [2.16, 1.18], "at_300_k_w_per_m_k": 0.25, "at_high_temperature_w_per_m_k": 0.25}, "thermodynamics": {"method": "Our harmonic sums over the same r²SCAN+rVV10 modes of our DFT code, at constant volume.", "known_error": "They weren't checked against measurements. They leave out anharmonicity, expansion, the glass transition and the configurational entropy.", "heat_capacity_j_per_g_k": {"100 K": 0.197, "150 K": 0.232, "200 K": 0.251, "250 K": 0.261, "300 K": 0.268, "400 K": 0.274, "500 K": 0.278, "600 K": 0.28}, "vibrational_entropy_at_300_k_j_per_k_and_mole_of_atoms": 42.2, "zero_point_energy_mev_per_atom": 27.3}, "vibrations": {"method": "Our sums over the same harmonic r²SCAN+rVV10 modes and Allen–Feldman diffusivities of our DFT code, with the cells pooled. A participation ratio is 1 where all atoms share a mode's energy equally.", "known_error": "They weren't checked against measurements. In four cells of various glasses, VASP's wavenumbers agreed within about 5 cm⁻¹ (root mean square). So small a cell describes the lowest band poorly, and overstates a localised mode's participation ratio.", "columns": ["per cent of the modes", "their mean diffusivity in mm²/s", "per cent of the conductivity at 300 K", "their mean participation ratio at Γ", "per cent of the infrared intensity at Γ, by the Born charges of cells 1, 2, 3, 4 and 5"], "by_wavenumber_per_cm": {"0 to 50": [19.2, 0.271, 55.0, 0.38, 3.2], "50 to 100": [27.5, 0.124, 35.6, 0.37, 9.5], "100 to 150": [12.4, 0.041, 5.3, 0.2, 7.1], "150 to 200": [12.0, 0.013, 1.6, 0.1, 8.6], "200 to 250": [8.3, 0.011, 0.9, 0.06, 27.4], "250 to 300": [9.5, 0.015, 1.3, 0.07, 26.2], "300 to 350": [5.0, 0.006, 0.3, 0.04, 9.9], "350 to 400": [4.2, 0.003, 0.1, 0.04, 6.3], "400 to 450": [1.8, 0.0, 0.0, 0.03, 1.7], "450 to 500": [0.1, 0.0, 0.0, 0.02, 0.3]}}, "dielectric_response": {"method": "Perturbation theory in r²SCAN+rVV10 by our DFT code, on one shifted k-point, with the ions' part from the harmonic modes at Γ. One soft mode can dominate that part in a cell, so these are medians over cells 1, 2, 3, 4 and 5.", "known_error": "These weren't checked against measurements, and defect levels in a quenched cell's gap can inflate them. In 99 chalcogenide cells the electronic constant was a median 6% above that of a method in VASP, and the static one 9%. In cells 1, 2, 3, 4 and 5, the program warned that the k-points may be too few for this response.", "electronic_dielectric_constant": 10.0, "static_dielectric_constant": 13.6, "mean_born_charges_e": {"Ge": 2.39, "P": 0.59, "Se": -1.23, "Te": -0.11}}, "run_times": ["r²SCAN+rVV10 relaxation, perturbation theory with a field and Allen–Feldman sums in our DFT code, 5 runs (97 to 103 atoms): 903 to 2,748 s each on 16 vCPUs (AMD EPYC).", "r²SCAN+rVV10 relaxation, perturbation theory and Allen–Feldman sums in our DFT code (103 atoms): 2,604 s on 16 vCPUs (AMD EPYC)."]}